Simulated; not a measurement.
{"formula": "Sc2CrAuC", "space_group": "P4/mmm", "property": "Mössbauer parameters", "of": {"nucleus": "197Au"}, "method": {"name": "r²SCAN", "program": "dft", "known_error": "Those of linear gold(I) were 11 to 38% too small, and those of square-planar gold(III) up to 1.9 mm/s off, most of all where the measured one is near zero. These runs use the DFT code's usual PAW data, as the ground state did."}, "notes": ["The hyperfine field rests on the calculated magnetic order, leaves out its orbital and dipolar parts, which can be as large, and isn't given as a value. It has hardly been tested at this nucleus, and may be several times off.", "Spin–orbit coupling is left out, which can move the gradients at and beside Au. In our tests it moved some heavy elements' by next to nothing, and Bi's in Bi₂Se₃ by over half.", "The gradients are those of the magnetic state, whose order, uneven filling of the orbitals or slight distortion can give a site a gradient or an asymmetry that the structure's symmetry forbids.", "The line was fitted to shifts from −1.47 to +2.45 mm/s, so one outside that range may be further off.", "The remaining notes are on the crystal's structure and ground state.", "r²SCAN puts the magnetic metals Cr, Fe and Co too low in energy beside many of their compounds, so one that has been made can seem unstable, most of all where that element is among its competing phases.", "r²SCAN can give a metal moments that are too large, or that the real one lacks, and can choose the wrong order."], "values": {"sites": {"Au": {"isomer_shift_mm_per_s": null, "quadrupole_splitting_mm_per_s": 1.79, "Vzz_1e21_V_per_m2": 16.9, "asymmetry": 0, "Vzz_axis": "along c", "contact_hyperfine_field_T": null}}}, "structure": {"cell": {"a": 4.574, "c": 3.855}, "sites": [["Sc", "2e", 0, 0.5, 0.5], ["Cr", "1a", 0, 0, 0], ["Au", "1c", 0.5, 0.5, 0], ["C", "1b", 0, 0, 0.5]], "relaxed_in": "r²SCAN", "starting_structure": "a calculated one from the Alexandria database"}, "ground_state": {"method": "r²SCAN", "program": "dft", "energy_above_hull_meV_per_atom": 21, "magnetic_order": "ferromagnetic"}, "notes_on_the_results": {"notes": ["The parameters are for atoms at rest. Velocities are for the γ ray of 77.3 keV. The splitting has the sign of eQVzz, for the ground level's tabulated quadrupole moment Q of +547 mb (Stone, IAEA, INDC(NDS)-0833, 2021).", "At Au the isomer shift comes out as +5.03 mm/s.", "At Au the calculation gives a contact hyperfine field of −19.5 T, counted as positive along the crystal's net spin moment.", "By Löwdin's projections in the DFT code, Au's d orbitals hold 9.60 electrons, and dxy + dx²−y² − (dxz + dyz)/2 − dz² is +0.01, with z along the axis of Vzz. These counts move charge from anions to cations, so they compare only between sites with like neighbours, and to about 0.03 electron. A positive imbalance makes Vzz more positive, but uneven p orbitals, which aren't counted, often outweigh it.", "The isomer shift is against a source in Pt, from the density at the nucleus by a straight line that is fitted to the measured shifts of 12 sites. It misses those by nearly a fifth of their range, so the shift isn't given as a value."]}, "run_times": {"this_property": ["r²SCAN single point with electric field gradients (5 atoms, 4,732 k-points, spin-polarised): 2.0 min on 4 vCPUs (Intel Xeon).", "r²SCAN single point with electric field gradients on a coarser k-mesh as a check (5 atoms, 2,156 k-points, spin-polarised): 81 s on 4 vCPUs (Intel Xeon).", "r²SCAN single point (5 atoms, 1,134 k-points, spin-polarised): 41 s on 4 vCPUs (AMD EPYC).", "Together these used 16 vCPU-minutes."]}}